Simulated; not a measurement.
{"formula": "ZnO", "space_group": "P6_3mc", "property": "self-trapping of a carrier as a small polaron", "of": {"carrier": "electron"}, "method": {"name": "r²SCAN supercell at one k-point, searched from several distortions in PBEsol, with the carrier's self-interaction avoided by taking its energy from an orbital of the distorted, neutral cell and its forces from a run with a twentieth of it", "program": "VASP 6.6.1, with our DFT code for the permittivities", "known_error": "In 34 cases in oxides and halides, of which only three were free holes, it agreed with measurement on whether a carrier traps itself."}, "notes": ["A starting distortion around a single atom was calculated for Zn, and for no other element.", "The remaining notes are on the crystal's structure and ground state.", "The gap of an oxide of Zn, Cd, In or tetravalent Sn in r²SCAN is often half the real one."], "structure": {"cell": {"a": 3.235, "c": 5.212}, "sites": [["Zn", "2b", "1/3", "2/3", 0], ["O", "2b", "1/3", "2/3", 0.3795]], "relaxed_in": "r²SCAN", "starting_structure": "a measured one from the Crystallography Open Database"}, "values": {"trapping_energy_eV": 0.0}, "ground_state": {"method": "r²SCAN", "program": "our DFT code", "energy_above_hull_meV_per_atom": 0, "magnetic_order": "none"}, "notes_on_the_results": {"notes": ["The supercell has 72 atoms, and its images lie 9.7 Å apart. In that cell, at one mean-value k-point, away from Γ, VASP relaxed two starting distortions with PBEsol, in which none bound the electron, and then the likeliest of them with r²SCAN. In r²SCAN, at that k-point, the undistorted cell's lowest empty orbital is 57% on O and 43% on Zn, counting only what lies within spheres about the atoms, which would miss much of it if it is s-like.", "No self-trapped electron was found. From the likeliest starting structure it spread too far to count as localised in both functionals, even when the forces that it exerts on the atoms were artificially increased. So the trapping energy is given as 0. A large polaron, wider than the cell, isn't ruled out."]}, "run_times": {"this_property": ["Our DFT code, r²SCAN single point (4 atoms, 245 k-points): 4 s on 4 vCPUs (Intel Xeon Platinum 8488C).", "Our DFT code, r²SCAN DFPT Γ-point phonons, permittivity and Born charges with their ground state (4 atoms, 600 k-points, 600-point k-mesh for the density and further k-points of its own for the field's response): 44 s on 4 vCPUs (Intel Xeon)."]}}